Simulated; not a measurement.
{"formula": "Tb5Pd2In4", "space_group": "Pbam", "property": "electric field gradients and quadrupole couplings", "method": {"name": "r²SCAN", "program": "our DFT code", "known_error": "In our tests on 74 crystals, none a known magnet or with a U, 83 quadrupole couplings lay typically 10% from the measured ones, but small ones can be far off, and in four salts with nearly degenerate d orbitals Fe's Mössbauer splittings were mostly 1.6 to 3 times too large."}, "notes": ["The gradients are for atoms at rest. Vzz is the tensor's principal value of largest size. A coupling is the size of eQVzz/h, for the isotope's tabulated quadrupole moment Q (Stone, IAEA, INDC(NDS)-0833, 2021). A site's number counts its element's sites in the structure's order.", "Spin–orbit coupling is left out, which can move the gradients at and beside In. In our tests it moved some heavy elements' by next to nothing, and Bi's in Bi₂Se₃ by over half.", "The gradient at Pd is what is left of large parts that cancel. In our repeats of gradients over 0.3 × 10²¹ V/m² that passed our other checks, our DFT code's and VASP's sizes differed by over a quarter at 3 of 36 sites of Pd and 12 of 55 of Pt.", "The gradients are those of the magnetic state, whose order, uneven filling of the orbitals or slight distortion can give a site a gradient or an asymmetry that the structure's symmetry forbids. Where it makes a site's atoms differ, the largest is given. An NQR line leaves out the hyperfine field of that order, which would split it.", "In our tests on five metals of lanthanides with 4f in the core, each relaxed in both codes, our DFT code's and VASP's gradients at atoms other than the lanthanide and Pt differed by up to a quarter, and small ones and their asymmetries by more.", "Any hyperfine field from the 4f moments of Tb is left out.", "The remaining notes are on the crystal's structure and ground state.", "Tb is calculated as trivalent, with its 4f electrons held in the core, so their moment and levels are left out. Its PAW file is pslibrary's, regenerated with an added f projector that was set by agreement with VASP."], "caution": "Some of these results are doubtful; see the notes after them.", "structure": {"cell": {"a": 8.049, "b": 18.241, "c": 3.653}, "sites": [["Tb", "2a", 0, 0, 0], ["Tb", "4g", 0.1178, 0.4171, 0], ["Tb", "4g", 0.2434, 0.22, 0], ["Pd", "4h", 0.0265, 0.3045, 0.5], ["In", "4h", 0.0753, 0.8501, 0.5], ["In", "4h", 0.2096, 0.5692, 0.5]], "relaxed_in": "r²SCAN", "starting_structure": "a calculated one from the Materials Project"}, "values": {"sites": {"Tb1": {"Vzz_1e21_V_per_m2": null}, "Tb2": {"Vzz_1e21_V_per_m2": null}, "Tb3": {"Vzz_1e21_V_per_m2": null}, "Pd": {"Vzz_1e21_V_per_m2": 13.5, "asymmetry": 0.42, "isotope": "105Pd", "quadrupole_coupling_size_MHz": 215, "highest_NQR_line_MHz": 62.3}, "In1": {"Vzz_1e21_V_per_m2": -9.78, "asymmetry": 0.45, "Vzz_axis": "towards a neighbouring Pd", "isotope": "115In", "quadrupole_coupling_size_MHz": 183, "highest_NQR_line_MHz": 29.9}, "In2": {"Vzz_1e21_V_per_m2": -9.36, "asymmetry": 0.42, "Vzz_axis": "towards a neighbouring Pd", "isotope": "115In", "quadrupole_coupling_size_MHz": 175, "highest_NQR_line_MHz": 28.7}}}, "ground_state": {"method": "r²SCAN", "program": "our DFT code", "energy_above_hull_meV_per_atom": 0, "magnetic_order_without_4f_moments": "ferromagnetic", "kind_of_order_is_decided_in_this_method": false}, "notes_on_the_results": {"notes": ["In 10²¹ V/m², Vzz comes out as +5.85 (asymmetry 0.64) at Tb1, +4.02 (asymmetry 0.20) at Tb2 and +10.8 (asymmetry 0.21) at Tb3. That isn't given as a value, since the 4f electrons are frozen as a round shell, which leaves out their own gradient.", "By Löwdin's projections, In1's p orbital along the axis of Vzz holds 0.90 electrons, and the two across it 0.75 each on average; In2's p orbital along the axis of Vzz holds 0.90 electrons, and the two across it 0.75 each on average. These counts move charge from anions to cations, so they compare only between sites with like neighbours, and to about 0.03 electron. In our tests an imbalance of under 0.2 electron followed the gradient poorly.", "At Pd, a coarser mesh of k-points may change the gradient by up to a quarter, or by 0.04 × 10²¹ V/m² where it is small.", "The remaining notes are on the crystal's structure and ground state.", "The magnetic order is undecided, since the lowest states are too close to rank with confidence. DFT often gives a metal weak moments, outside its 4f shells, that the real one lacks, so this one's may not be real. In the real crystal, ordered 4f spins can induce such weak moments, and set their order."]}, "run_times": {"this_property": ["Our DFT code, r²SCAN single point with electric field gradients, 2 runs (22 atoms, spin-polarised): 83 s (180 k-points) and 3.0 min (360 k-points) on 16 vCPUs (AMD EPYC).", "Our DFT code, r²SCAN single point (22 atoms, 180 k-points, spin-polarised): 1.8 min on 16 vCPUs (AMD EPYC).", "Together these used 98 vCPU-minutes."]}}